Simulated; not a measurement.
{"formula": "Hg5O4Cl2", "space_group": "Ibam", "property": "refractive index and optical absorption", "method": {"name": "r²SCAN by independent particles, moved to HSE06's gap, without excitons, local fields, phonons or spin–orbit coupling", "program": "dft", "known_error": "In our tests on 54 crystals with direct gaps over 1.2 eV, it missed the refractive index measured below the gap by 3% on average, while Abbe numbers were about a quarter too high, and absorption near the edge was often only half the measured."}, "notes": ["The onsets share the error of HSE06's gap. In our tests on 150 semiconductors to which it gave 1 to 4 eV, HSE06 missed the measured gap by 0.3 eV on average, and was up to about 1 eV too narrow in ionic ones."], "caution": "Some of these results are doubtful; see the notes after them.", "values": {"refractive_index_at_long_wavelengths": 2.23, "electronic_permittivity": 4.97, "refractive_index_at_589_nm": 2.39, "refractive_index_at_589_nm_by_polarisation": {"along a": 2.38, "along b": 2.38, "along c": 2.41}, "birefringence_at_long_wavelengths": 0.078, "birefringence_at_589_nm": 0.033, "abbe_number": null, "onset_of_direct_absorption_at_1_per_μm_eV": 2.29, "onset_above_band_gap_eV": 0.88, "onset_of_direct_absorption_at_10_per_μm_eV": 3.06, "direct_absorption_at_589_nm_per_μm": 0.43, "efficiency_of_an_ideal_solar_cell_0.5_μm_thick_by_direct_absorption_percent": 12.3}, "structure": {"cell": {"a": 6.153, "b": 11.782, "c": 11.668}, "sites": [["Hg", "4a", 0, 0, 0.25], ["Hg", "8g", 0, 0.3431, 0.25], ["Hg", "8j", 0.2135, 0.1418, 0], ["O", "16k", 0.2003, 0.1458, 0.1767], ["Cl", "8j", 0.2307, 0.3933, 0]], "relaxed_in": "r²SCAN", "starting_structure": "a measured one from the Crystallography Open Database"}, "ground_state": {"method": "r²SCAN", "program": "dft", "energy_above_hull_meV_per_atom": 0, "magnetic_order": "none"}, "notes_on_the_results": {"notes": ["Every transition is moved up by 0.82 eV, which makes the least direct gap 1.53 eV, as in HSE06. The band gap in HSE06 is 1.42 eV, and without phonons nothing is absorbed between the two.", "The transition across r²SCAN's least direct gap, at Γ, is forbidden or nearly so: its Kane energy 2|p|²/m is under 0.01 eV. The first transition at that point whose mean Kane energy is 1 eV or more lies 1.38 eV higher.", "Direct absorption that is under 1 per μm, but can still matter in a thick piece, begins at the least direct gap of 1.53 eV.", "Some polarisation reaches 1 per μm at 1.87 eV, and at 2.77 eV all of them do, a spread of 0.90 eV. By axis, it is first reached at 2.77 eV along a, 2.27 eV along b and 1.87 eV along c.", "Up to 9 eV, the mean ε₂, smoothed by 0.1 eV, has peaks of 3.0 at 4.2 eV and 4.7 at 8.1 eV.", "Light of 589 nm lies above the direct gap, so the index there is the real part of a complex one, which we haven't tested and which can change fast with the wavelength. The mean index rises by 0.1334 from 656 to 486 nm, for an Abbe number of 10.4, which doesn't count, since the crystal absorbs at or near those wavelengths.", "Sunlight (AM1.5G) offers 32.2 mA/cm² above the band gap of 1.42 eV, of which a film 500 nm thick on a mirror, with no reflection at its front, absorbs 12.2 by direct transitions. With only the radiative loss of a perfect absorber with that gap, a film's efficiency would be 12.3%. That is as uncertain as the absorption near the edge.", "The shift exceeds the gap that it corrects, so the strength of the absorption near the edge is uncertain. If p, d or f levels of Hg form a band edge, spin–orbit coupling mixes them, which can brighten a weak or forbidden transition, though not one that parity forbids, and can shrink the spread between polarisations.", "The remaining notes are on the crystal's structure and ground state.", "At its size, the gap in r²SCAN is typically 20 to 40% too narrow, by our tests, and can be under half the real one."]}, "run_times": {"this_property": ["HSE06 single point with band energies (22 atoms, 45 k-points, bands at 6 k-points): 63 s on 16 vCPUs (AMD EPYC).", "r²SCAN single point with independent-particle optics (22 atoms, 81 k-points, 221 bands, k·p interpolation between the k-points): 3.6 min on 4 vCPUs (Intel Xeon).", "r²SCAN single point with independent-particle optics (22 atoms, 81 k-points, 1 k-point for the optics, 31 empty bands): 75 s on 4 vCPUs (Intel Xeon).", "Together these used 36 vCPU-minutes."]}}